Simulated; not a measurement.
{"title": "Cl* + H* → HCl(g), at neighbouring atoms of two dimers in one row (Si–Cl and Ge–H) on otherwise H-covered Si₀.₇₅Ge₀.₂₅(001)-2×1, strained to the lattice of Si (−1.0%)", "sort": "recombinative desorption", "process": "epitaxy on Si₀.₇₅Ge₀.₂₅ from the vapour, or its doping, pretreatment or contamination", "equation": "Cl* + H* → HCl(g)", "surface": "H-covered Si₀.₇₅Ge₀.₂₅(001)-2×1, strained to the lattice of Si (−1.0%): rows of dimers, eight to a cell. Each dangling bond bears H, except at the reacting site. The site is neighbouring atoms of two dimers in one row (Si and Ge), of which the first bears Cl and the second H. In the equation, * marks a group on the surface.", "series": [{"series": "recombinative desorption, as the crystal changes (reaction: Cl* + H* → HCl(g); face: (001)-2×1; cover of the other sites: H; strain: that of growth on Si; at neighbouring atoms of two dimers in one row (Si–Cl and Ge–H))", "what_changes": "the crystal", "here": "Si₀.₇₅Ge₀.₂₅"}, {"series": "recombinative desorption, as the site's atoms change (reaction: Cl* + H* → HCl(g); crystal: Si₀.₇₅Ge₀.₂₅; face: (001)-2×1; cover of the other sites: H; site: neighbouring atoms of two dimers in one row; strain: that of growth on Si)", "what_changes": "the site's atoms", "here": "at neighbouring atoms of two dimers in one row (Si–Cl and Ge–H)"}, {"series": "recombinative desorption, as the reaction changes (crystal: Si₀.₇₅Ge₀.₂₅; face: (001)-2×1; cover of the other sites: H; site: neighbouring atoms of two dimers in one row; site's atoms: Si and Ge; strain: that of growth on Si)", "what_changes": "the reaction", "here": "Cl* + H* → HCl(g), at neighbouring atoms of two dimers in one row (Si–Cl and Ge–H)"}, {"series": "recombinative desorption, as the site changes (reaction: Cl* + H* → HCl(g); crystal: Si₀.₇₅Ge₀.₂₅; face: (001)-2×1; cover of the other sites: H; site's atoms: Si and Ge; strain: that of growth on Si)", "what_changes": "the site", "here": "at neighbouring atoms of two dimers in one row (Si–Cl and Ge–H)"}, {"series": "recombinative desorption, as the cover of the other sites changes (reaction: Cl* + H* → HCl(g); crystal: Si₀.₇₅Ge₀.₂₅; face: (001)-2×1; strain: that of growth on Si; at neighbouring atoms of two dimers in one row (Si–Cl and Ge–H))", "what_changes": "the cover of the other sites", "here": "H"}], "method": {"slab": "The slab has 7 atomic layers, and was built, before its strain, at the weighted mean of the r²SCAN+rVV10 lattice constants of Si and Ge. Its atoms are in one fixed random arrangement, apart from the site's, and other arrangements would give other values. Its lowest two layers are held, as is the underside's ending of H. The top's reconstruction and cover were chosen, and weren't tested against others. For this record DFT relaxed all but the 64 held atoms of the slab's 160 (Ge₂₉Si₈₃H₄₇Cl), in a periodic cell of 15.37 by 15.37 Å at 90° (2.36 nm²) that is 25 Å high.", "dft": "Plane-wave PAW DFT in our DFT code, with a cutoff of 510 eV (around which the plane waves fade out), the single k-point (0.25, 0.25), Gaussian smearing of 0.02 eV and a dipole correction. Each gas is one molecule in a box, at the same cutoff. Structures were converged on r²SCAN+rVV10's own forces, to 0.03 eV/Å unless a doubt says otherwise, by our optimiser, in which a learned potential only chooses the next point. Each energy is then a single point with a search for lower electronic states, magnetic ones included. The values in HSE06-D3(BJ), rev-vdW-DF2 and RPBE are such single points on r²SCAN+rVV10's structures, and not those methods' own minima or saddles. RPBE has no dispersion term, so can put a state that dispersion binds, as it does a large adsorbed molecule, far too high. The values on a finer k-mesh are single points on the same structures. VASP 6.6.1 repeated r²SCAN+rVV10's single points, with its own PAW datasets and a cutoff of 600 eV.", "search": "Paths were searched with the potential PET-MAD (PET-MAD-S 1.6, learned from r²SCAN without spin), with D3(BJ) added. From 1 choice of reacting atoms it relaxed 283 poses with the bonds half made, tried to climb from 1 of them to saddles, and drove the bonds from 30 other starts, and found 24 paths, repeats included. 3 of the lowest paths were then tried in DFT. The record gives one that runs downhill from the gas if there is one, and otherwise the lowest, preferring those without side reactions. Each saddle has a negative curvature in DFT, and was followed down on both sides. A lower path, or another reaction altogether, may exist.", "zero_point_terms": "They are harmonic, from the vibrations of 11 atoms at and around the reacting bonds, with all the others held. Each is for r²SCAN+rVV10's own states, and needn't suit a method whose value is between others."}, "known_errors": ["This sort of step missed our check against measurements. Against 6 measured barriers to the desorption of H₂ from Si, Ge and diamond, and of HCl and HBr from Ge, with zero-point terms added and the lowest of our mechanisms for each, r²SCAN+rVV10 was off by 0.33 eV on average (15% of their mean size), and too high in 4. On the same structures the error was 0.34 eV (15%) in HSE06-D3(BJ), 0.43 eV (19%) in rev-vdW-DF2, 0.49 eV (21%) in RPBE. Of 8 differences over 0.3 eV between those cases, r²SCAN+rVV10 had the right sign in 8, and was off by 0.63 eV (39%) on average. Most of the references rest on desorption peaks with an assumed prefactor, and are uncertain by about 15%. The largest misses, on diamond, are each for one mechanism. ", "In 94 random steps of this kind, a second search with two to four times the tries found a path more than 0.1 eV lower, or one with no barrier, in 6, where barriers averaged 1.0 eV. Six slower ones hadn't ended, and neither search can find a mechanism that wasn't among its routes.", "On our structures, mostly of non-metals, VASP's single points repeated 133 of r²SCAN+rVV10's barriers to 0.008 eV on average (1% of their mean size), and 159 reaction energies to 0.012 eV (1%). A finer k-mesh moved such values by under 0.01 eV on average (under 1%), and by 0.17 eV at most.", "Energies are electronic ones, extrapolated to no smearing, with no zero-point, thermal or entropy terms and no spin–orbit coupling. They hold for this slab and coverage, and the slab's size wasn't varied for this case."], "doubts": ["Some of these results are doubtful; see the notes after them."], "reacting_bonds": {"site_and_mechanism": "the two groups join and leave", "bonds_to_form": ["Cl160–H159"], "bonds_to_break": ["Ge15–H159"], "bonds_free_to_break_or_stay": ["Si11–Cl160"]}, "outcome": "One saddle was found on the path. The path's largest rise is from the surface before the step to the products apart.", "values": [{"quantity": "barrier", "definition": "The energy of the saddle less that of the surface before the step.", "eV": {"r²SCAN+rVV10": 2.81, "HSE06-D3(BJ)": 2.77, "rev-vdW-DF2": 2.47, "RPBE": 2.49, "r²SCAN+rVV10 on a finer k-mesh": 2.81, "r²SCAN+rVV10 in VASP": 2.81}, "agreement": "The slab's 3 methods with dispersion span 0.34 eV, or 12% of r²SCAN+rVV10's value.", "zero_point_term_to_add_eV": {"r²SCAN+rVV10": -0.05}}, {"quantity": "reverse barrier", "definition": "The energy of the saddle less that of the path's end.", "eV": {"r²SCAN+rVV10": 0.1, "HSE06-D3(BJ)": 0.11, "rev-vdW-DF2": -0.1, "RPBE": -0.05, "r²SCAN+rVV10 on a finer k-mesh": 0.1, "r²SCAN+rVV10 in VASP": 0.1}, "agreement": "The slab's 3 methods with dispersion disagree on the sign, and span 0.21 eV. RPBE, without dispersion, has the opposite sign to r²SCAN+rVV10.", "zero_point_term_to_add_eV": {"r²SCAN+rVV10": -0.01}}, {"quantity": "largest rise", "definition": "Each method's own largest rise from one state to a later one, between the reactants and the products, among the states that it calculated. In r²SCAN+rVV10 it's from the surface before the step to the products apart.", "eV": {"r²SCAN+rVV10": 2.91, "HSE06-D3(BJ)": 2.92, "rev-vdW-DF2": 2.77, "RPBE": 2.54, "r²SCAN+rVV10 on a finer k-mesh": 2.91, "r²SCAN+rVV10 in VASP": 2.91}, "agreement": "The slab's 3 methods with dispersion span 0.15 eV, or 5% of r²SCAN+rVV10's value.", "zero_point_term_to_add_eV": {"r²SCAN+rVV10": -0.07}}, {"quantity": "reaction energy", "definition": "The energy of the products apart less that of the surface before the step. It's negative where the step releases energy. The surface after is the lowest of 3 relaxed forms.", "eV": {"r²SCAN+rVV10": 2.91, "HSE06-D3(BJ)": 2.92, "rev-vdW-DF2": 2.77, "RPBE": 2.43, "r²SCAN+rVV10 on a finer k-mesh": 2.91, "r²SCAN+rVV10 in VASP": 2.91}, "agreement": "The slab's 3 methods with dispersion agree on the sign, and span 0.15 eV, or 5% of r²SCAN+rVV10's value. RPBE, without dispersion, has the same sign as r²SCAN+rVV10.", "zero_point_term_to_add_eV": {"r²SCAN+rVV10": -0.07}}, {"quantity": "reaction energy before anything leaves", "definition": "The energy of the path's end less that of the surface before the step.", "eV": {"r²SCAN+rVV10": 2.71, "HSE06-D3(BJ)": 2.67, "rev-vdW-DF2": 2.57, "RPBE": 2.54, "r²SCAN+rVV10 on a finer k-mesh": 2.71, "r²SCAN+rVV10 in VASP": 2.7}, "agreement": "The slab's 3 methods with dispersion agree on the sign, and span 0.14 eV, or 5% of r²SCAN+rVV10's value. RPBE, without dispersion, has the same sign as r²SCAN+rVV10.", "zero_point_term_to_add_eV": {"r²SCAN+rVV10": -0.04}}, {"quantity": "desorption energy of what leaves", "definition": "The energy of the products apart less that of the path's end. It includes the surface's relaxation afterwards, and no barrier to it was searched for.", "eV": {"r²SCAN+rVV10": 0.2, "HSE06-D3(BJ)": 0.25, "rev-vdW-DF2": 0.2, "RPBE": -0.11, "r²SCAN+rVV10 on a finer k-mesh": 0.2, "r²SCAN+rVV10 in VASP": 0.2}, "agreement": "The slab's 3 methods with dispersion agree on the sign, and span 0.05 eV, or 25% of r²SCAN+rVV10's value. RPBE, without dispersion, has the opposite sign to r²SCAN+rVV10.", "zero_point_term_to_add_eV": {"r²SCAN+rVV10": -0.03}}], "rate_constants": {"about": "log₁₀ of rates in s⁻¹ over one saddle at one site, by harmonic transition-state theory. Each takes its method's energies, and r²SCAN+rVV10's quantum vibrations of the atoms that the zero-point terms cover, with those under 50 cm⁻¹ raised to that. The spread is that of the methods with dispersion. It isn't the whole error, since tunnelling, other paths, anharmonic motion and the other atoms' entropy are left out. None is given where a barrier is too low for the theory, or from a molecule that the method binds by under 3kT. They haven't been checked against measurements, and aren't rates of growth or etching.", "tables": [{"of": "From the surface before the step over the saddle.", "rates": [{"celsius": 400, "log10_per_second": {"r²SCAN+rVV10": -6.4, "HSE06-D3(BJ)": -6.1, "rev-vdW-DF2": -3.9, "RPBE": -4.0}, "spread_in_decades": 2.5}, {"celsius": 600, "log10_per_second": {"r²SCAN+rVV10": -1.6, "HSE06-D3(BJ)": -1.3, "rev-vdW-DF2": 0.4, "RPBE": 0.3}, "spread_in_decades": 2.0}, {"celsius": 800, "log10_per_second": {"r²SCAN+rVV10": 1.5, "HSE06-D3(BJ)": 1.7, "rev-vdW-DF2": 3.1, "RPBE": 3.0}, "spread_in_decades": 1.6}, {"celsius": 1000, "log10_per_second": {"r²SCAN+rVV10": 3.6, "HSE06-D3(BJ)": 3.7, "rev-vdW-DF2": 4.9, "RPBE": 4.8}, "spread_in_decades": 1.3}]}, {"of": "Backwards from the path's end over the saddle. The molecule can desorb instead, so this doesn't rank gases by how readily they react.", "rates": [{"celsius": 400, "log10_per_second": {"r²SCAN+rVV10": null, "HSE06-D3(BJ)": 11.8, "rev-vdW-DF2": null, "RPBE": null}}]}]}, "states": {"about": "All of these are r²SCAN+rVV10's, unless a key names another method. An atom's number is its place in the cell, and a bonded neighbour is any atom within about 1.3 times the sum of the covalent radii, which at a saddle can be a mere contact. Energies count from the surface before the step, with any arriving gas far away. An imaginary wavenumber is from DFT's curvature along a direction that the optimiser's model gave, so its size is a lower limit. Stiff vibrations are the harmonic ones above 1300 cm⁻¹, of the atoms around the reacting bonds alone. Bader's charges are left out where their basins were doubtful, and on a slab with covalent bonds between like atoms, where their signs can mislead. Löwdin's are on another scale, and are too positive by the electrons that their orbitals miss, as their mean shows. Atoms' moments are Hirshfeld's. A slab's gap and edges are those of the whole thin slab at its k-points, surface states and underside included, so they aren't the material's own. Those points omit Γ, so they can overstate even the slab's gap, and serve only to compare states. Where a molecule has no bound empty level, its LUMO is a state of its box. The dipole is the whole cell's, and is positive where its positive end is on top.", "in_order": [{"state": "the surface before the step", "is": "a minimum", "energy_eV": 0.0, "lengths_Å": {"Cl160–H159": 3.81, "Ge15–H159": 1.53, "Si11–Cl160": 2.08}, "stiff_vibrations_per_cm": [2072, 2077, 2164], "bonded_neighbours_Å": {"Si11": "Cl160 2.08, Si27 2.33, Ge23 2.37, Ge12 2.44", "Ge15": "H159 1.53, Si27 2.38, Si31 2.39, Si16 2.44", "H159": "Ge15 1.53", "Cl160": "Si11 2.08"}, "loewdin_charges_e": {"Si11": 0.41, "Ge15": 0.03, "H159": -0.01, "Cl160": -0.24, "mean of all atoms": 0.04}, "gap_eV": {"r²SCAN+rVV10": 1.96, "HSE06-D3(BJ)": 2.41}, "band_edges_from_the_vacuum_eV": {"r²SCAN+rVV10": {"highest_filled": -5.32, "lowest_empty": -3.35}, "HSE06-D3(BJ)": {"highest_filled": -5.55, "lowest_empty": -3.14}}, "dipole_e_Å": 0.1}, {"state": "the path's start", "is": "a minimum", "energy_eV": 0.0, "lengths_Å": {"Cl160–H159": 3.81, "Ge15–H159": 1.53, "Si11–Cl160": 2.08}}, {"state": "the saddle", "is": "a saddle", "energy_eV": 2.81, "lengths_Å": {"Cl160–H159": 1.29, "Ge15–H159": 4.81, "Si11–Cl160": 3.69}, "angles_deg": {"Ge15–H159–Cl160": 34, "Si11–Cl160–H159": 98}, "imaginary_wavenumber_per_cm": 126, "stiff_vibrations_per_cm": [2072, 2148, 2761], "bonded_neighbours_Å": {"Si11": "Si27 2.28, Ge23 2.35, Ge12 2.43", "Ge15": "Si27 2.41, Si31 2.42, Si16 2.49", "H159": "Cl160 1.29", "Cl160": "H159 1.29"}, "loewdin_charges_e": {"Si11": 0.2, "Ge15": -0.16, "H159": 0.25, "Cl160": -0.17, "mean of all atoms": 0.04}, "moments_muB": {"cell": 0.0, "Si11": 0.26, "Ge15": -0.2}, "gap_eV": {"r²SCAN+rVV10": 0.51, "HSE06-D3(BJ)": 0.73}, "dipole_e_Å": 0.13}, {"state": "the path's end", "is": "a minimum", "energy_eV": 2.71, "lengths_Å": {"Cl160–H159": 1.29, "Ge15–H159": 4.83, "Si11–Cl160": 3.84}, "stiff_vibrations_per_cm": [2066, 2162, 2785], "bonded_neighbours_Å": {"Si11": "Si27 2.32, Ge23 2.37, Ge12 2.44", "Ge15": "Si27 2.38, Si31 2.39, Si16 2.45", "H159": "Cl160 1.29", "Cl160": "H159 1.29"}, "loewdin_charges_e": {"Si11": 0.09, "Ge15": -0.05, "H159": 0.26, "Cl160": -0.18, "mean of all atoms": 0.04}, "moments_muB": {"cell": 0.0, "Si11": 0.56, "Ge15": -0.51}, "gap_eV": {"r²SCAN+rVV10": 1.02, "HSE06-D3(BJ)": 1.36}, "dipole_e_Å": 0.14}, {"state": "the surface after the step", "is": "a minimum", "stiff_vibrations_per_cm": [2065, 2162], "bonded_neighbours_Å": {"Si11": "Si27 2.32, Ge23 2.37, Ge12 2.44", "Ge15": "Si27 2.38, Si31 2.39, Si16 2.45"}, "loewdin_charges_e": {"Si11": 0.08, "Ge15": -0.05, "mean of all atoms": 0.04}, "moments_muB": {"cell": 0.0, "Si11": 0.57, "Ge15": -0.53}, "gap_eV": {"r²SCAN+rVV10": 1.05, "HSE06-D3(BJ)": 1.39}, "band_edges_from_the_vacuum_eV": {"r²SCAN+rVV10": {"highest_filled": -5.1, "lowest_empty": -4.05}, "HSE06-D3(BJ)": {"highest_filled": -5.26, "lowest_empty": -3.87}}, "dipole_e_Å": 0.21}, {"state": "the leaving gas", "is": "a molecule of HCl", "lengths_Å": {"Cl160–H159": 1.28}, "stiff_vibrations_per_cm": [2970], "bonded_neighbours_Å": {"H159": "Cl160 1.28", "Cl160": "H159 1.28"}, "loewdin_charges_e": {"H159": 0.28, "Cl160": -0.19, "mean of all atoms": 0.05}, "homo_lumo_gap_eV": {"r²SCAN+rVV10": 7.77, "HSE06-D3(BJ)": 8.29}}]}, "structures": {"about": "Positions in Å of the reacting groups and the atoms that hold them, with the vacuum along +z. The slab is periodic in its plane, so two bonded atoms may be printed a cell apart. The minima and saddles are r²SCAN+rVV10's.", "the path's start": "Si11 8.42 7.73 15.15; Ge12 10.86 7.69 15.18; Ge15 8.42 11.54 15.18; Si16 10.86 11.53 15.15; Ge23 7.79 5.78 13.95; Si27 7.83 9.61 13.91; Si31 7.81 13.46 13.90; H159 7.85 11.54 16.61; Cl160 7.63 7.77 17.08", "the saddle": "Si11 8.50 7.77 14.87; Ge12 10.91 7.70 15.15; Ge15 8.34 11.58 15.42; Si16 10.82 11.55 15.18; Ge23 7.77 5.75 13.93; Si27 7.79 9.74 13.97; Si31 7.83 13.41 13.92; H159 5.09 8.42 17.01; Cl160 6.11 9.16 17.32", "the path's end": "Si11 8.43 7.71 15.15; Ge12 10.87 7.69 15.18; Ge15 8.41 11.53 15.18; Si16 10.86 11.53 15.16; Ge23 7.79 5.77 13.95; Si27 7.81 9.59 13.95; Si31 7.80 13.45 13.90; H159 4.96 8.74 17.07; Cl160 5.92 9.54 17.40"}, "notes_on_the_results": {"doubts": ["Another proposed path, which might be lower, came to nothing in DFT. The path has a hump, at which no saddle was found.", "At the saddle none of the step's own bonds is clearly forming or breaking: each is either well beyond a bond's length or little changed by the unstable mode, in which Ge15 moves most. So it's either a very loose saddle or that of another motion on the way, such as a group's turning. Values that rest on it are this path's, and a better path may lie lower."]}, "run_times": ["relaxations with the learned potential PET-MAD and D3(BJ) (160 atoms): 26 s on 8 vCPUs (Intel Xeon).", "search for the step's paths with the learned potential PET-MAD and D3(BJ), 2 runs (160 atoms): 1,811 to 4,092 s each on 16 vCPUs (AMD EPYC).", "r²SCAN+rVV10 relaxation in our DFT code, with the learned potential PET-MAD choosing the steps, 5 runs (158 to 160 atoms): 77 to 483 s each on 16 vCPUs (AMD EPYC).", "r²SCAN+rVV10 single point in our DFT code, with a search for lower electronic states, 9 runs (158 to 160 atoms): 205 to 708 s each on 16 vCPUs (AMD EPYC, Intel Xeon 6975P-C).", "r²SCAN+rVV10 search for saddles and their ends in our DFT code, with the learned potential PET-MAD choosing the steps, 2 runs (160 atoms): 19,759 to 45,141 s each on 16 vCPUs (AMD EPYC, Intel Xeon).", "search for the lowest product with the learned potential PET-MAD and D3(BJ) (160 atoms): 113 s on 16 vCPUs (Intel Xeon).", "r²SCAN+rVV10 relaxation of a molecule in our DFT code, with the learned potential PET-MAD choosing the steps, 2 runs (2 atoms): 13 to 56 s each on 8 vCPUs (AMD EPYC, Intel Xeon).", "r²SCAN+rVV10 single point of a molecule in our DFT code, with a search for lower electronic states, 4 runs (2 atoms): 12 to 108 s each on 8 vCPUs (AMD EPYC, Intel Xeon).", "rev-vdW-DF2 single point of a molecule in our DFT code, with a search for lower electronic states, 2 runs (2 atoms): 17 to 203 s each on 8 vCPUs (Intel Xeon).", "RPBE single point of a molecule in our DFT code, with a search for lower electronic states, 2 runs (2 atoms): 8 to 180 s each on 8 vCPUs (Intel Xeon).", "HSE06-D3(BJ) single point of a molecule in our DFT code, with a search for lower electronic states, 2 runs (2 atoms): 14 to 19 s each on 8 vCPUs (Intel Xeon).", "rev-vdW-DF2 single point in our DFT code, with a search for lower electronic states, 2 runs (158 to 160 atoms): 144 to 162 s each on 16 vCPUs (AMD EPYC).", "RPBE single point in our DFT code, with a search for lower electronic states, 2 runs (158 to 160 atoms): 83 to 170 s each on 16 vCPUs (AMD EPYC).", "HSE06-D3(BJ) single point in our DFT code, with a search for lower electronic states, 2 runs (158 to 160 atoms): 23 s each on one H200.", "r²SCAN+rVV10 single point in our DFT code, with a search for lower electronic states (160 atoms): 259 s on 32 vCPUs (AMD EPYC).", "r²SCAN+rVV10 single point in our DFT code, with a search for lower electronic states (158 atoms): 657 s on 60 vCPUs (AMD EPYC).", "r²SCAN+rVV10 force constants by finite differences in our DFT code, 5 runs (158 to 160 atoms): 1,239 to 7,797 s each on 16 vCPUs (AMD EPYC, Intel Xeon, Intel Xeon 6975P-C).", "r²SCAN+rVV10 force constants by finite differences in our DFT code, 2 runs (2 atoms): 35 to 212 s each on 8 vCPUs (Intel Xeon).", "rev-vdW-DF2 single points on 3 structures in our DFT code, with a search for lower electronic states (160 atoms): 1,235 s on 16 vCPUs (Intel Xeon).", "RPBE single points on 3 structures in our DFT code, with a search for lower electronic states (160 atoms): 1,080 s on 16 vCPUs (Intel Xeon).", "HSE06-D3(BJ) single points on 3 structures in our DFT code, with a search for lower electronic states (160 atoms): 90 s on one H100.", "r²SCAN+rVV10 single points on 3 structures in our DFT code, with a search for lower electronic states (160 atoms): 1,649 s on 60 vCPUs (Intel Xeon)."]}